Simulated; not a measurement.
{"formula": "Co2Te2BrCl", "space_group": "Pmm2", "property": "Bader charges", "method": {"name": "r²SCAN+rVV10, with Bader's analysis of the density", "program": "our DFT code", "known_error": "In our tests on over 100 crystals, our DFT code's and VASP's mean charges of an element differed by 0.01 e in the median, and by about 0.3 e at most, in perchlorates, where our DFT code's match a calculation with all the electrons."}, "notes": ["Sites are numbered by element in the order of the structure's list, and are given only where an element's atoms differ by 0.05 e or more.", "A Bader charge is not an oxidation state: in a salt it's usually smaller, and in an alloy it also counts how the atoms share the space.", "Our own script averages the atoms' charges, and gives any maximum of the density on a bond between two like atoms of a non-metal or metalloid to those atoms.", "Electrons between the atoms, as in an electride, count as an atom's unless the density has a maximum there.", "The values leave out spin–orbit coupling.", "The remaining notes are on the crystal's structure and ground state.", "Without a U, r²SCAN+rVV10 can turn an insulating oxide or halide with moments into a metal.", "r²SCAN+rVV10 can give a metal moments that are too large, or that the real one lacks, and can choose the wrong order."], "caution": "The crystal's structure or ground state is in some doubt; see the notes after the results.", "values": {"mean_charges_e": {"Co": 0.44, "Te": 0.04, "Br": -0.42, "Cl": -0.55}, "charges_of_unlike_sites_e": {"Co1": 0.47, "Co2": 0.4}, "mean_basin_volumes_Å3": {"Co": 11.4, "Te": 26.8, "Br": 30.6, "Cl": 26.6}}, "structure": {"cell": {"a": 3.558, "b": 5.152, "c": 7.286}, "sites": [["Co", "1a", 0, 0, 0], ["Co", "1d", 0.5, 0.5, 0.3099], ["Te", "1b", 0, 0.5, 0.0695], ["Te", "1c", 0.5, 0, 0.2407], ["Br", "1b", 0, 0.5, 0.5333], ["Cl", "1c", 0.5, 0, 0.7957]], "relaxed_in": "r²SCAN+rVV10", "starting_structure": "a calculated one, made by putting other elements into a structure from the Materials Project or the Crystallography Open Database and relaxing it with the learned potential PET-OMat"}, "ground_state": {"method": "r²SCAN+rVV10", "program": "our DFT code", "energy_above_hull_meV_per_atom": 154, "magnetic_order": "antiferromagnetic"}, "notes_on_the_results": {"notes": ["The remaining notes are on the crystal's structure and ground state.", "The crystal's relaxation moved far from the starting structure.", "In its magnetic order, a distortion shifts atoms by up to 0.01 Å, which is averaged out in the structure that is given."]}, "run_times": {"this_property": ["Our DFT code, r²SCAN+rVV10 single point with Bader charges (12 atoms, 320 k-points, spin-polarised): 3.5 min on 16 vCPUs (Intel Xeon)."]}}